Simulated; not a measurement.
{"formula": "MgMoRh2", "space_group": "P4/mmm", "property": "orbital make-up of the electronic states", "method": {"name": "r²SCAN, with Löwdin's projections of the states", "program": "our DFT code", "known_error": "In our tests on 61 crystals, our DFT code and VASP agreed within 0.05 eV on a centre and 1 point on a share nine times in ten, but another choice of orbitals often changes a share by 10 to 60% of itself, and typically moves a centre by 0.1 eV, or by 0.3 for an early metal's d and 0.7 for a metal's p."}, "notes": ["Our DFT code projects the states on free atoms' orbitals, made orthogonal by Löwdin's method, and our own script averages over energy, so counts and shares are approximate.", "A shell's centre is the mean energy of the middle 80% of its filled states, over all its element's atoms, and its marks are the means around their 10% and 90% points. Its count includes its share of the bonds, so a formally empty shell has one too.", "Energies are from the Fermi level, and states are counted down to −12 eV, or −17 for Mo 4d. A shell may have gaps between its marks, so its centre is a mean and needn't be a level. Weight in a distant band can pull a mark far out, and the centre too.", "Densities of states are of both spins, and are converged to about 5%, except beside narrow peaks and in dips. Those at the Fermi level are averaged over about 0.1 eV, so beside a steep edge they take in its tail.", "The rest of the states lies in shells that aren't named, such as most elements' outer s, or in no orbital, as between the atoms. Most metals' empty p shells aren't projected on, so their neighbours' counts and shares take in part of that weight."], "values": {"filled_shells": {"Mo 4d": {"electrons_per_atom": 5.1, "centre_eV": -2.79, "lower_mark_eV": -4.9, "upper_mark_eV": -0.4}, "Rh 4d": {"electrons_per_atom": 8.4, "centre_eV": -2.72, "lower_mark_eV": -4.6, "upper_mark_eV": -0.9}}, "states_at_the_fermi_level_per_eV_per_atom": 0.62, "mean_states_per_eV_per_atom_in_ranges_from_the_fermi_level": {"−1.5 to 0 eV": 0.98, "−0.3 to 0 eV": 0.73, "0 to 0.3 eV": 0.53, "0 to 1.5 eV": 0.59}, "shares_at_the_fermi_level_percent": {"Rh 4d": 41, "Mo 4d": 40, "the rest": 19}, "states_at_the_fermi_level_per_eV_per_atom_of_its_element": {"Mo 4d": 1.01, "Rh 4d": 0.51}}, "structure": {"cell": {"a": 2.863, "c": 7.162}, "sites": [["Mg", "1a", 0, 0, 0], ["Mo", "1b", 0, 0, 0.5], ["Rh", "2h", 0.5, 0.5, 0.2543]], "relaxed_in": "r²SCAN", "starting_structure": "a calculated one from the Alexandria database"}, "ground_state": {"method": "r²SCAN", "program": "our DFT code", "energy_above_hull_meV_per_atom": 34, "magnetic_order": "none"}, "notes_on_the_results": {"notes": ["Within 1.5 eV of the Fermi level the density of states, per eV and atom and averaged over about 0.1 eV, is highest (1.26) at −1.35 eV. Within 1.5 eV of the Fermi level it is lowest (0.35) at +0.50 eV."]}, "run_times": {"this_property": ["Our DFT code, r²SCAN single point with density of states (4 atoms, 720 k-points, 4,761-point k-mesh for the density of states): 18 s on 4 vCPUs (AMD EPYC)."]}}